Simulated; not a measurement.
{"formula": "BaPr2In2O7", "space_group": "P4_2/mnm", "property": "lattice thermal conductivity", "of": {"temperature_K": 600}, "method": {"name": "the phonons' Boltzmann equation with three-phonon, four-phonon and isotope scattering, and wave-like tunnelling between branches, on forces from r²SCAN", "program": "Our DFT code, phono3py 4.13 and FourPhonon 1.3, with our own scripts for the force constants", "known_error": "In our tests near 300 K, some in PBEsol, crystals that were too anharmonic for this method or had imaginary modes came out at 0.3 to 4 times the measured value."}, "notes": ["The crystal is taken as perfectly ordered, and any mixing of its elements on one kind of site, as in a solid solution, would usually lower the conductivity, and greatly if their masses differ widely.", "Wavevectors q are in the reciprocal axes of the conventional cell.", "Our tests of these vibrations against measurement had no crystal with a partly filled 4f shell in the core.", "The remaining notes are on the crystal's structure and ground state.", "Pr is calculated as trivalent, with its 4f electrons held in the core, so their moment and levels are left out. Its PAW file is pslibrary's, regenerated with an added f projector that was set by agreement with VASP.", "Pr's filled 4f level can really lie above the anions' bands, and narrow the gap greatly.", "The gap in r²SCAN is usually too narrow, unless a real 4f level lies inside it."], "caution": "Some of these results are doubtful; see the notes after them.", "values": {"conductivity_W_per_m_K": null}, "structure": {"cell": {"a": 5.926, "c": 20.67}, "sites": [["Ba", "4f", 0.241, 0.241, 0], ["Pr", "8j", 0.2237, 0.2237, 0.1847], ["In", "8j", 0.2417, 0.2417, 0.398], ["O", "4e", 0, 0, 0.0913], ["O", "4e", 0, 0, 0.366], ["O", "4g", 0.2971, 0.7029, 0], ["O", "8h", 0, 0.5, 0.1153], ["O", "8j", 0.3165, 0.3165, 0.2898]], "relaxed_in": "r²SCAN", "starting_structure": "a calculated one from the Materials Project"}, "ground_state": {"method": "r²SCAN", "program": "our DFT code", "energy_above_hull_meV_per_atom": 0, "magnetic_order_without_4f_moments": "none"}, "notes_on_the_results": {"notes": ["The conductivity isn't settled, since at 600 K the calculated widths of its phonons are on average 8.0% of their frequencies, and we trust this perturbation theory only up to 8%. The fitted force constants give no imaginary phonon.", "The solution itself came to 1.72 W/(m K), as a mean over directions. That and the figures below may be far off, and count as no values. In our tests, crystals that were too anharmonic mostly came out at 0.4 to 0.9 times their measured conductivities, but CuI at 4 times. The force constants were fitted to the forces in 30 randomly displaced supercells, with Born charges found by perturbation theory in our DFT code with r²SCAN.", "By direction, the solution came to 1.79 W/(m K) in the plane of a and b, and 1.59 along c.", "The heat capacity is 2.61 MJ/(m³ K). In displacements as large as classical thermal motion's, the cubic forces are 23% of the harmonic ones. The strongest bonds set that figure, which says little of a loosely held atom. Over all the modes, most of which carry little heat, the phonons' widths are on average 8.0% of their frequencies. Four-phonon collisions make 12% of the scattering of those that carry the heat.", "Half of the heat is carried by phonons below 47 cm⁻¹, and nine tenths below 215, in a spectrum that reaches 675. Half is carried by free paths of over 14 nm, in modes that hold 0.47% of the heat capacity. Half is carried by phonons that are faster than 2.5 km/s, and half by those that live longer than 5.4 ps. These medians follow whichever modes still carry the heat, so more scattering can raise them.", "By frequency, in steps of 50 cm⁻¹ from zero, the shares of the heat are 58, 20, 6, 5, 2, 1, 1, 1, 0 and 1%, with 4% above 500. By branch, counted from the lowest at each wavevector, the first 6 carry 18, 27, 11, 5, 3 and 6%, and the other 138 together 31%.", "These are the 8 modes with the largest shares of the heat on this mesh of 75 wavevectors, each with its number of equivalent wavevectors, its frequency, speed and lifetime, and their joint share: branch 2 at q = (1/5, 0, 0), ×4, 34 cm⁻¹, 2.8 km/s, 14 ps, 8.0%; branch 3 at q = (0, 0, 1/3), ×2, 29 cm⁻¹, 5.3 km/s, 19 ps, 6.7%; branch 2 at q = (1/5, 0, 1/3), ×8, 36 cm⁻¹, 2.6 km/s, 8.3 ps, 6.4%; branch 1 at q = (1/5, 0, 1/3), ×8, 34 cm⁻¹, 2.5 km/s, 8.0 ps, 5.9%; branch 1 at q = (1/5, 0, 0), ×4, 33 cm⁻¹, 2.7 km/s, 9.0 ps, 4.5%; branch 2 at q = (0, 0, 1/3), ×2, 16 cm⁻¹, 3.0 km/s, 39 ps, 4.1%; branch 1 at q = (0, 0, 1/3), ×2, 16 cm⁻¹, 3.0 km/s, 39 ps, 4.1%; branch 2 at q = (1/5, 1/5, 1/3), ×8, 47 cm⁻¹, 2.5 km/s, 5.8 ps, 3.5%. The modes nearest Γ also stand for the longer waves that the mesh misses, so their shares, and those of the lowest frequencies, depend on the mesh.", "It would be 8% higher without four-phonon scattering, 1% higher with one isotope of each element, and the same by relaxation times, which treat every collision as resisting the flow. Tunnelling between modes gives 41% of it, or 0.70 W/(m K), which is left out of the shares of the heat above. Our own correction for the longest sound waves, which phono3py's mesh samples poorly, gives 7% of the conductivity. In grains of 100 nm, whose walls scatter every phonon, it is 1.53 W/(m K), or 89% as much. That includes 0.70 W/(m K) of tunnelling, which was calculated again with the walls' scattering added to the modes' widths. Of the heat in those grains, tunnelling aside, half is carried below 49 cm⁻¹ and nine tenths below 258, and the lowest three branches carry 48%. With tunnelling, the conductivity within such a grain is 1.64 W/(m K) along a, 1.64 along b and 1.33 along c. Tunnelling isn't calculated again for the mean values without four-phonon scattering and with one isotope of each element, but is held at 0.70 W/(m K).", "By the fitted force constants, the lowest optical mode at Γ is 45 cm⁻¹, moving the atoms mostly perpendicular to c, with 58% of its kinetic energy on Pr, 27% on In and 14% on O; and the lowest mode of the waves that double the cell, at Z, is 24 cm⁻¹, moving the atoms mostly perpendicular to c, with 38% of its kinetic energy on Pr, 29% on In, 18% on Ba and 14% on O. Under 40 cm⁻¹ the fit can be off by tens of cm⁻¹, and can hide a weak instability. A mode can be low because its atoms are heavy, so these shares needn't show which atom is held most loosely.", "At 600 K its phonons are strongly damped. Heat then also shifts their frequencies, which is left out, and can change the value by a third or more. The 4f levels of Pr, which scatter phonons and hold heat in a real crystal, are left out.", "A separate calculation of its harmonic spectrum, by frozen waves, found no imaginary mode at its own wavevectors."]}, "run_times": {"this_property": ["Drawing of randomly displaced supercells: 3 s on 4 vCPUs (AMD EPYC).", "Our DFT code, r²SCAN single point, 34 runs: from 11 s (192 atoms, 1 k-point) to 2.2 min (240 atoms, 3 k-points) on 16 vCPUs, summing to 27 min.", "Our DFT code, r²SCAN DFPT permittivity and Born charges with their ground state (48 atoms, 16 k-points, 36-point k-mesh for the field's response in a reduced basis): 28 min on 16 vCPUs (Intel Xeon).", "phono3py and FourPhonon, phonon Boltzmann transport with three-phonon scattering and randomly sampled four-phonon processes, after a fit of force constants to given forces (48 atoms, 75 three-phonon q-points): 5.5 min on 16 vCPUs (AMD EPYC).", "Together these used 16 vCPU-hours."]}}